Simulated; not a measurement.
{"formula": "CuFe2S3", "space_group": "Pnma", "property": "band gap", "method": {"name": "HSE06, without phonons or spin–orbit coupling", "program": "dft", "known_error": "In our tests on 44 magnetic insulators of 3d metals, HSE06 missed the measured gap, mostly an edge of absorption, by 0.7 eV on average, and was usually too wide."}, "notes": ["HSE06's band edges were sought on its k-mesh, at points where the ground state's bands lie at or near their edges, and where its own levels pointed to a narrower gap. So a place that symmetry doesn't fix is usually taken from those bands, and is only rough.", "HSE06 can open a false gap in a magnetic chalcogenide, pnictide or intermetallic compound of V, Cr, Fe, Co or Ni that is really a metal, or make a real gap far too wide: in one of our tests three times the measured one.", "Coordinates of k are in the reciprocal axes of the conventional cell.", "The remaining notes are on the crystal's structure and ground state.", "r²SCAN's large moments can open a gap in a chalcogenide or pnictide of Fe, Co or Ni that is really a metal, as FeSe is, though a real gap may also be over twice as wide.", "r²SCAN can choose the wrong magnetic order, or give one to a crystal that really has none."], "values": {"band_gap_eV": 1.77, "gap_type": "indirect", "valence_top_at": "near k = (0.01, 0.08, 0.35)", "conduction_bottom_at": "zone-boundary point k = (0.5, 0.5, 0.5)", "least_direct_gap_eV": 1.98, "least_direct_gap_at": "zone-boundary point k = (0, 0.5, 0.5)"}, "structure": {"cell": {"a": 6.224, "b": 11.027, "c": 6.426}, "sites": [["Cu", "4c", 0.1194, 0.25, 0.0812], ["Fe", "8d", 0.1326, 0.0858, 0.5829], ["S", "4c", 0.2548, 0.25, 0.4103], ["S", "8d", 0.2357, 0.5857, 0.4104]], "relaxed_in": "r²SCAN", "starting_structure": "a measured one from the Crystallography Open Database"}, "ground_state": {"method": "r²SCAN", "program": "dft", "energy_above_hull_meV_per_atom": 0, "band_gap_eV": 0.81, "magnetic_order": "antiferromagnetic"}, "run_times": {"this_property": ["HSE06 single point with band energies (24 atoms, 18 k-points, bands at 10 k-points, spin-polarised): 2.1 min on 16 vCPUs (AMD EPYC)."]}}